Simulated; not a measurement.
{"formula": "SrGaF5", "space_group": "C2/c", "property": "Seebeck coefficient against doping and temperature", "of": {"carriers": "holes"}, "method": {"name": "Boltzmann equation at a constant relaxation time, on r²SCAN's bands with spin–orbit coupling", "program": "The DFT code and BoltzTraP2 26.3.1", "known_error": "In our only tests with gaps over 1 eV in r²SCAN, on three oxides and TiCoSb, whose gaps reach 2.2 eV, it fell short of all 14 measured coefficients, typically by a third."}, "notes": ["BoltzTraP2 interpolated the bands from 107 k-points that symmetry leaves distinct, and misses further points near the edges by about 1 meV.", "Each mass is that of one parabolic band with as many holes and the same conductivity or Seebeck coefficient.", "The values without an axis are for grains of all orientations side by side. In so low a symmetry the axes are the conductivity's principal ones, which are found anew at each doping and temperature.", "While one sign of carrier conducts, the coefficient depends on how the relaxation time changes with energy, and not on its length. The second set of values has scattering in proportion to the density of states, which in doped crystals missed measurements by more, nearly always falling short, and sometimes had the wrong sign.", "Doping only moves the Fermi level in the static crystal's bands, which is crude at 10²¹ per cm³. Phonon drag and polarons are left out, and whether the crystal can be so doped or so heated isn't calculated.", "The remaining notes are on the crystal's structure and ground state.", "The gap of a halide in r²SCAN is typically 25 to 35% too narrow, by our tests."], "caution": "Some of these results are doubtful; see the notes after them.", "structure": {"cell": {"a": 9.259, "b": 6.655, "c": 7.779, "beta": 114.99}, "sites": [["Sr", "4e", 0, 0.4532, 0.25], ["Ga", "4a", 0, 0, 0], ["F", "4e", 0, 0.0619, 0.25], ["F", "8f", 0.0122, 0.2818, 0.9731], ["F", "8f", 0.2177, 0.0185, 0.6116]], "relaxed_in": "r²SCAN", "starting_structure": "a calculated one from the Open Quantum Materials Database"}, "values": {"net_doping_per_cm3": [1e+18, 1e+19, 1e+20, 1e+21], "seebeck_coefficient_microvolt_per_K": {"300 K": [819, 621, 423, 228], "600 K": [878, 679, 481, 283], "900 K": [906, 708, 510, 311]}, "seebeck_coefficient_with_scattering_by_density_of_states_microvolt_per_K": {"300 K": [761, 562, 366, 183], "600 K": [865, 667, 469, 275], "900 K": [908, 711, 512, 315]}, "seebeck_coefficient_by_axis_microvolt_per_K": {"best conducting": {"300 K": [823, 625, 427, 229], "600 K": [863, 664, 466, 266], "900 K": [888, 689, 491, 292]}, "second": {"300 K": [800, 601, 403, 208], "600 K": [860, 662, 464, 266], "900 K": [962, 763, 565, 365]}, "third": {"300 K": [849, 651, 454, 268], "600 K": [944, 746, 547, 350], "900 K": [888, 690, 491, 292]}}, "conductivity_over_relaxation_time_1e18_per_ohm_m_s": {"300 K": [0.0017, 0.017, 0.17, 1.6], "600 K": [0.0012, 0.012, 0.12, 1.1], "900 K": [0.00092, 0.0092, 0.092, 0.9]}, "conductivity_over_relaxation_time_by_axis_1e18_per_ohm_m_s": {"best conducting": {"300 K": [0.0029, 0.029, 0.29, 2.8], "600 K": [0.0019, 0.019, 0.19, 1.8], "900 K": [0.0014, 0.014, 0.14, 1.4]}, "second": {"300 K": [0.0015, 0.015, 0.15, 1.4], "600 K": [0.00091, 0.0091, 0.091, 0.86], "900 K": [0.0007, 0.007, 0.07, 0.7]}, "third": {"300 K": [0.00061, 0.0061, 0.061, 0.57], "600 K": [0.00065, 0.0065, 0.065, 0.66], "900 K": [0.00067, 0.0067, 0.067, 0.65]}}, "fermi_level_below_the_valence_band_top_eV": {"300 K": [-0.19, -0.13, -0.07, -0.01], "600 K": [-0.43, -0.31, -0.19, -0.07], "900 K": [-0.69, -0.51, -0.33, -0.15]}, "conductivity_mass_in_electron_masses": {"300 K": [17, 17, 17, 18], "600 K": [24, 24, 24, 25], "900 K": [30, 30, 31, 31]}, "seebeck_mass_in_electron_masses": {"300 K": [12, 12, 12, 12], "600 K": [9.8, 9.8, 9.8, 9.5], "900 K": [8.1, 8.2, 8.2, 8.0]}, "highest_power_factor_over_relaxation_time_1e10_W_per_m_K2_s": {"300 K": 8.2, "600 K": 8.9, "900 K": 8.7}, "doping_at_that_power_factor_per_cm3": {"300 K": 1e+21, "600 K": 1e+21, "900 K": 1e+21}, "seebeck_coefficient_at_that_power_factor_microvolt_per_K": {"300 K": 228, "600 K": 283, "900 K": 311}, "gap_of_these_bands_eV": 6.88}, "ground_state": {"method": "r²SCAN", "program": "dft", "energy_above_hull_meV_per_atom": 34, "magnetic_order": "none"}, "notes_on_the_results": {"notes": ["The holes are so heavy that they may hop rather than move in bands, which the calculation assumes.", "The bands have a gap of 6.88 eV, against a gap of 6.88 eV without spin–orbit coupling.", "Within 0.3 eV of their top, the valence bands have maxima at Γ (one valley), at the zone-boundary point k = (0, 0, 0.5) (one valley, 0.04 eV lower), at Γ (one valley, 0.12 eV lower), at the zone-boundary point k = (1, 0, −0.5) (one valley, 0.25 eV lower) and further off at other points. Here k is in the reciprocal axes of the conventional cell. Valleys with a barrier of under 15 meV between them count as one.", "The highest power factor is sought among the dopings of 10¹⁷ to 10²¹ per cm³ that give the coefficient the carriers' own sign, and leave the Fermi level within 0.5 eV of the gap. At 300, 600 and 900 K it is still rising at one of those limits.", "The remaining notes are on the crystal's structure and ground state.", "The crystal lies 34 meV per atom above another structure of this formula, one built by analogy with a form of SrAlF₅, in space group P2_1/c."]}, "run_times": {"this_property": ["r²SCAN+SOC single point with band energies, 3 runs (14 atoms, 48 k-points): from 10 s (bands at 5 k-points) to 21 s (bands at 60 k-points) on 16 vCPUs (Intel Xeon), summing to 50 s.", "BoltzTraP2, band interpolation and Boltzmann transport (14 atoms, 18 bands, 107 irreducible k-points): 7 s on 4 vCPUs (AMD EPYC).", "BoltzTraP2, band interpolation and search for valleys (14 atoms, 18 bands, 107 irreducible k-points): 3 s on 4 vCPUs (AMD EPYC).", "Together these used 14 vCPU-minutes."]}}